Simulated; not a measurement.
{"formula": "LaNb(PO4)2(SO4)", "space_group": "Cc", "property": "relaxed structure and formation energy", "method": {"name": "r²SCAN", "program": "dft", "known_error": "On oxides and halides in our tests, it missed measured formation enthalpies by 0.07 eV per atom and volumes by 1% on average. Its competing phases and elements may have used any of our builds. Put on one zero, their energies agreed within 0.13 meV per atom in nine of ten, but about one magnetic run in fifty ended in another state."}, "notes": ["The hull is built from a list of measured and predicted phases of these elements, in the same method. Most of those were relaxed by a learned potential and then loosely by DFT, which in a few left the potential's cell as it was.", "In our tests the cohesive energies of 22 transition metals missed by 0.4 eV per atom on average, and a compound carries its elements' errors in proportion.", "A label such as P1 counts that element's sites, in the structure's order.", "Our list of phases has no other structure of this formula, so none was compared.", "The relaxed crystal is itself among the listed phases, one from the Materials Project.", "The gap in r²SCAN is typically 20 to 30% too narrow, by our tests."], "caution": "Some of these results are doubtful; see the notes after them.", "values": {"formation_energy_eV_per_atom": -2.523, "energy_above_hull_meV_per_atom": 62, "cohesive_energy_eV_per_atom": 5.71, "band_gap_eV": 2.96, "gap_is_direct": true, "least_direct_gap_eV": 2.96, "density_g_per_cm3": 3.19, "volume_Å3_per_atom": 15.86, "magnetic_order": "none", "dimensions_of_bonding": 3, "is_polar": true, "nearest_neighbours_Å": {"S–O": 1.45, "P–O": 1.49, "Nb–O": 1.9, "La–O": 2.31}, "neighbours": {"La": "6 O at 2.31 to 2.46 Å", "Nb": "6 O at 1.90 to 2.15 Å [NbO₆ octahedron, uneven bonds, angles 86 to 95°]", "P1 and P2": "4 O at 1.49 to 1.59 Å", "S": "4 O (2 at 1.45 and 2 at 1.50 Å)", "O1, O3, O11 and O12": "1 P at 1.49 to 1.50 Å and 1 La at 2.31 to 2.37 Å", "O2, O5, O6 and O10": "1 P at 1.58 to 1.59 Å and 1 Nb at 1.90 to 1.96 Å (P–O–Nb 142 to 149°)", "O4 and O9": "1 S at 1.45 Å and 1 La at 2.44 to 2.46 Å", "O7 and O8": "1 S at 1.50 Å and 1 Nb at 2.07 to 2.15 Å (S–O–Nb 142 to 146°)"}, "lowest_mixture_of_other_formulas": [{"formula": "NbO(PO4)", "space_group": "P2_1/c", "share_of_atoms": 0.412, "formation_energy_eV_per_atom": -2.694, "structure_is_from": "the Materials Project"}, {"formula": "La2(SO4)3", "space_group": "C2/c", "share_of_atoms": 0.333, "formation_energy_eV_per_atom": -2.341, "structure_is_by_analogy": true}, {"formula": "LaP3O9", "space_group": "C222_1", "share_of_atoms": 0.255, "formation_energy_eV_per_atom": -2.729, "structure_is_from": "the Materials Project"}], "energy_above_that_mixture_meV_per_atom": 62}, "structure": {"cell": {"a": 15.672, "b": 9.022, "c": 9.307, "beta": 124.98}, "sites": [["La", "4a", -0.006, 0.2481, -0.0089], ["Nb", "4a", 0.2193, 0.2609, 0.6654], ["P", "4a", 0.1425, 0.4775, 0.8586], ["P", "4a", 0.4691, 0.345, 0.855], ["S", "4a", 0.2398, 0.0687, 0.3648], ["O", "4a", 0.0633, 0.4369, 0.2004], ["O", "4a", 0.0672, 0.2406, 0.5092], ["O", "4a", 0.1005, 0.3615, 0.9171], ["O", "4a", 0.1699, 0.1606, 0.2137], ["O", "4a", 0.216, 0.4124, 0.5152], ["O", "4a", 0.2172, 0.3983, 0.8187], ["O", "4a", 0.217, 0.092, 0.8142], ["O", "4a", 0.2229, 0.0914, 0.506], ["O", "4a", 0.3478, 0.097, 0.431], ["O", "4a", 0.3704, 0.2532, 0.8091], ["O", "4a", 0.4635, 0.5039, 0.4166], ["O", "4a", 0.4717, 0.3477, 0.6971]], "relaxed_in": "r²SCAN", "before_relaxation": {"source": "a calculated one from the Materials Project", "space_group": "Cc", "cell": {"a": 16.021, "b": 9.314, "c": 9.39, "beta": 125.87}, "sites": [["La", "4a", 0, 0.2456, 0], ["Nb", "4a", 0.2226, 0.2646, 0.6772], ["P", "4a", 0.137, 0.4713, 0.8586], ["P", "4a", 0.4699, 0.3574, 0.8549], ["S", "4a", 0.252, 0.0713, 0.3576], ["O", "4a", 0.0665, 0.4413, 0.1969], ["O", "4a", 0.0727, 0.2163, 0.5171], ["O", "4a", 0.0873, 0.3569, 0.8984], ["O", "4a", 0.1665, 0.1385, 0.1966], ["O", "4a", 0.2058, 0.4243, 0.5231], ["O", "4a", 0.2164, 0.389, 0.8336], ["O", "4a", 0.2417, 0.0912, 0.8295], ["O", "4a", 0.2498, 0.103, 0.5104], ["O", "4a", 0.3494, 0.1114, 0.3875], ["O", "4a", 0.3738, 0.2721, 0.8214], ["O", "4a", 0.4615, 0.4901, 0.3988], ["O", "4a", 0.4679, 0.3423, 0.6937]]}}, "notes_on_the_results": {"notes": ["DFT reaches this structure both by itself and after a learned potential has taken the relaxation's first steps. No distortion of lower symmetry was looked for, except any that an order of spins or orbitals brings, so the crystal may be unstable against one.", "The crystal's relaxation moved far from the starting structure.", "Through its 6 O, La shares corners with 4 P and 2 S. Through its 6 O, Nb shares corners with 4 P and 2 S. Through its 4 O, each P shares corners with 2 La and 2 Nb. Through its 4 O, S shares corners with 2 La and 2 Nb.", "The formation energy is relative to double hcp La, bcc Nb, black P (measured enthalpies usually start from red P or else from white P, which lies higher), orthorhombic S₈ and O₂ molecules.", "No moments survive from a start with parallel spins.", "The band gap is direct, at the zone-boundary point k = (1, 0, 0). Here k is in the reciprocal axes of the conventional cell."]}, "run_times": {"relaxation_and_ground_state": ["The learned potential PET-MAD, first guess at the structure, which DFT may not use (34 atoms): 33 s on 4 vCPUs (AMD EPYC).", "r²SCAN single point, 3 runs (34 atoms): from 14 s (16 k-points, spin-polarised) to 19 s (4×4×4 k-mesh) on 16 vCPUs (AMD EPYC), summing to 48 s.", "r²SCAN relaxation, 2 runs (34 atoms): 25 s (16 k-points, 9 steps) and 28 s (24 k-points, 8 steps) on 16 vCPUs (AMD EPYC).", "r²SCAN single point with band energies, 2 runs (34 atoms, 16 k-points): 15 s (bands at 15 k-points) and 36 s (bands at 65 k-points) on 16 vCPUs (AMD EPYC).", "Together these used 43 vCPU-minutes."]}}